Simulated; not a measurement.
{"step": "SiH3SiH2* → SiH3* + SiH2*", "face": "ZrSi₂(021)", "about": "Part of a network of reactions for the thermal atomic layer deposition of ZrSi2 on itself. The slab was cut from the crystal at rev-vdW-DF2's lattice (a = 3.698, b = 14.789, c = 3.674 Å), and is 8.9 Å thick, with its lowest 56% of atoms held and Si outermost. In rev-vdW-DF2 it had the lowest surface energy, by only 2.8%, of 36 endings of 9 low-index faces that aren't polar, each in its smallest cell, at chemical potentials midway between those of the film's equilibria with its two neighbouring solids. In rev-vdW-DF2's tests of this slab with Cl, CO and an adatom, a finer k-mesh than the energies' moved an energy of adsorption by up to 0.02 eV (1.3%), a wider cell (where the site was the same) by 0.03 eV (2.3%), and more held layers by 0.10 eV (7.1%), where the percentages are of those energies' mean size. By rev-vdW-DF2's static energies this ending would take up more Si even at the film's Si-poor limit, so a lone fragment here binds to a face that would probably be partly covered.", "method": "Plane-wave PAW DFT in our DFT code. rev-vdW-DF2 made the structures and vibrations, from starts that learned potentials proposed, and r²SCAN+rVV10, optB88-vdW and RPBE are single points on those structures. optB88-vdW is close kin to rev-vdW-DF2, so their agreement shows little, and RPBE has no dispersion, so it binds large fragments too weakly. A star marks what is adsorbed. Each fragment is alone in its cell on a clean face, where a film that grows is crowded and rough. Energies are electronic, with no zero-point energy unless they say so. The slab is Zr18Si36, with its lowest 30 atoms held, in a cell of 0.92 nm² by 25 Å, with a dipole correction. Its k-mesh is 2×2 shifted for structures and 3×3 for energies, which are extrapolated from a Gaussian smearing of 0.2 eV. Each energy had a search for lower electronic states. rev-vdW-DF2's also tested for a magnet, and the other methods have spin only where it found one. Wavenumbers are with the slab held still, so by the reduced mass the stretch of a bond to one of its atoms is too low, by up to about half where that atom is much the lighter. Reactants and products are each at their lowest found, and apart, from runs that aren't among those timed here. Atoms count as bonded within 1.22 times the sum of their covalent radii plus 0.1 Å, and hollows of different stacking aren't told apart.", "search": "The learned potential PET-MAD began 18 scans and 40 guesses with the bonds half made, and refined the lowest, which it also tried at 24 other places. Another learned potential climbed from 32 copies of the lowest tops. DFT tried 3 of the lowest paths, and a lower one may exist. Moves between sites and conformers are taken to be faster than the step. One calculator jumped between all these structures, which is the likely cause of any warning on its trajectory's energy.", "known_errors": ["Against 15 barriers of small molecules on Ru, Rh, Ir and NiAl, derived from measurements (three are those of functionals that match molecular beams, one of them RPBE), the mean absolute error was 0.41 eV (46% of the mean size) in rev-vdW-DF2, 0.50 (55%) in r²SCAN+rVV10, 0.35 (39%) in optB88-vdW and 0.16 (18%) in RPBE. On average rev-vdW-DF2 put the 7 from the gas 0.56 eV (77%) too low, the 5 splittings on the surface 0.29 eV (31%) too low and the 3 recombinations 0.28 eV (22%) too high. In rev-vdW-DF2, 29 differences between them of over 0.2 eV (0.87 on average) were 58% off, and 86% had the right sign. So rev-vdW-DF2 missed our pass mark (0.2 eV and 25%, with differences under 50% off and 85% right in sign). RPBE met it. Trends between faces are barely tested. No measured case had a halogen, a precursor or a large ligand, or was on Mo or a silicide.", "A random 162 steps were searched again on PET-MAD alone, about three times as hard and from another seed. In rev-vdW-DF2 its top was over 0.1 eV lower (about 14% of a typical barrier) in 24, and that much higher in 11. Only 10 of the lower ones were converged saddles that lead to the products, and those were at most 0.5 eV lower.", "As a test of the program alone, VASP made r²SCAN+rVV10 single points on the same structures for 1099 steps of smaller fragments without spin. Its barriers differed from our DFT code's by a mean 0.004 eV (0.6% of their mean size), and by at most 0.03."], "outcome": "The top is a saddle that was converged on DFT's forces, with a negative curvature along its mode. DFT relaxations from its two sides gave the structures before and after it. Those could stop at 0.05 eV/Å, so either may be a shelf and no true minimum.", "top_above_the_reactants_eV": {"rev-vdW-DF2": 0.48, "r²SCAN+rVV10": 0.5, "optB88-vdW": 0.54, "RPBE": 0.51, "range": "0.06 eV, 12% of their mean size (0.06 eV without RPBE)"}, "reaction_energy_eV": {"rev-vdW-DF2": -0.72, "r²SCAN+rVV10": -0.89, "optB88-vdW": -0.66, "RPBE": -0.7, "range": "0.23 eV, 31% of their mean size (0.23 eV without RPBE)", "signs": "agree"}, "rates": {"about": "By transition-state theory, at kT/h over the highest in free energy of the top and the two sides, with no tunnelling, diffusion or count of equivalent paths. Where two fragments meet, a constant is per site, and is to be multiplied by both coverages. The adsorbate's atoms vibrate harmonically on a rigid slab, with imaginary modes and those under 50 cm⁻¹ raised to that, which understates the entropy of what is loosely bound.", "°C": [200, 300, 400], "forward": {"rev-vdW-DF2_zero_point_change_to_the_top_eV": -0.05, "rev-vdW-DF2_prefactor_over_the_top_at_300_°C_per_s": "3.7e+12", "log10_rate_constant_per_s": {"rev-vdW-DF2": [7.9, 8.7, 9.3], "r²SCAN+rVV10": [7.7, 8.6, 9.2], "optB88-vdW": [7.3, 8.3, 9.0], "RPBE": [7.6, 8.5, 9.2], "range": [0.6, 0.4, 0.3], "range_without_RPBE": [0.6, 0.4, 0.3]}}, "backward": {"rev-vdW-DF2_zero_point_change_to_the_top_eV": -0.04, "rev-vdW-DF2_prefactor_over_the_top_at_300_°C_per_s": "6.3e+12", "log10_rate_constant_per_s": {"rev-vdW-DF2": [0.3, 2.5, 4.1], "r²SCAN+rVV10": [-1.7, 0.9, 2.7], "optB88-vdW": [0.4, 2.6, 4.1], "RPBE": [0.4, 2.6, 4.1], "range": [2.1, 1.7, 1.4], "range_without_RPBE": [2.1, 1.7, 1.4]}}}, "in_rev-vdW-DF2": {"apart": {"SiH3SiH2*": "Si to 1 Si and 1 Zr; H to 1 Zr (×2); Si to 1 Zr", "SiH2*": "Si to 2 Si and 2 Zr; H to 1 Zr", "SiH3*": "Si to 1 Si and 1 Zr; H to 1 Zr"}, "along_the_path": {"before": {"eV_against_the_top_on_the_structures_mesh": -0.48, "parting_Si1–Si4_Å": 2.37, "bonded": "Si to 1 Si and 1 Zr; H to 1 Zr (×2); Si to 1 Zr"}, "top": {"eV_against_the_top_on_the_structures_mesh": 0.0, "parting_Si1–Si4_Å": 2.69, "bonded": "Si to 1 Si and 1 Zr (×2); H to 1 Zr (×2)"}, "after": {"eV_against_the_top_on_the_structures_mesh": -0.28, "parting_Si1–Si4_Å": 3.34, "bonded": "Si to 1 Si and 1 Zr (×2); H to 1 Zr (×2)"}}, "at_the_top": {"bonds_to_the_slab_Å": {"Si1–Si(s)": [2.31], "Si1–Zr(s)": [2.84], "H2–Zr(s)": [2.1], "Si4–Si(s)": [2.44], "Si4–Zr(s)": [2.99], "H6–Zr(s)": [2.1]}, "own_bonds_Å": {"Si1–H2": 1.6, "Si1–H3": 1.5, "Si1–Si4": 2.69, "Si4–H5": 1.51, "Si4–H6": 1.56, "Si4–H7": 1.52}, "bader_charge_e": -0.38, "bader_charges_e": {"Si1": 1.02, "H2": -0.65, "H3": -0.61, "Si4": 1.75, "H5": -0.62, "H6": -0.66, "H7": -0.61}, "work_function_eV": {"clean": 4.95, "with_it": 4.76}, "d_band_centre_of_the_bonded_atoms_when_clean_eV": 1.3, "largest_move_of_a_slab_atom_Å": 0.22, "wavenumbers_cm-1": "214i 119 140 180 228 260 294 416 445 520 546 577 704 982 1136 1171 1584 1751 1970 2014 2091", "structure_Å": "Si1 0.00 0.00 1.22; H2 -1.58 0.13 1.07; H3 -0.02 -0.61 2.59; Si4 1.39 2.27 1.56; H5 2.54 3.16 2.01; H6 0.34 3.32 1.06; H7 0.78 1.98 2.92; Zr(s) -1.75 0.21 -1.02; Si(s) 0.58 -1.39 -0.53; Zr(s) 0.27 3.24 -1.04; Si(s) 2.57 1.66 -0.49"}}, "run_times": ["a search for a fragment's poses with the learned potential PET-MAD (61 atoms): 138 s on 16 vCPUs (AMD EPYC).", "a search for a step's saddles with the learned potential PET-MAD (61 atoms): 938 s on 16 vCPUs (Intel Xeon).", "rev-vdW-DF2 search for a saddle and its ends in our DFT code, with the learned potential PET-MAD choosing the steps, 2 runs (61 atoms): 223 to 230 s each on 16 vCPUs (AMD EPYC).", "rev-vdW-DF2 relaxation of a slab in our DFT code (54 atoms): 18 s on 16 vCPUs (AMD EPYC).", "rev-vdW-DF2 single point on a slab in our DFT code, with a search for lower electronic states, 3 runs (54 to 61 atoms): 11 to 635 s each on 16 vCPUs (AMD EPYC, Intel Xeon).", "r²SCAN+rVV10 single point on a slab in our DFT code, with a search for lower electronic states, 2 runs (54 to 61 atoms): 75 to 105 s each on 16 vCPUs (AMD EPYC, Intel Xeon).", "optB88-vdW single point on a slab in our DFT code, with a search for lower electronic states, 2 runs (54 to 61 atoms): 31 to 50 s each on 16 vCPUs (AMD EPYC, Intel Xeon).", "RPBE single point on a slab in our DFT code, with a search for lower electronic states, 2 runs (54 to 61 atoms): 16 to 21 s each on 16 vCPUs (AMD EPYC, Intel Xeon).", "searches for saddles and their ends with a learned potential, and not DFT (61 atoms): 23 s on one shared H100.", "rev-vdW-DF2 force constants of an adsorbate by finite differences in our DFT code, 2 runs (61 atoms): 179 to 510 s each on 16 vCPUs (AMD EPYC, Intel Xeon)."]}